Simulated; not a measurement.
{"formula": "MgSnO3", "space_group": "I4/mcm", "property": "large polarons", "method": {"name": "r²SCAN, by Fröhlich's model and Feynman's solution of it, from the band masses, the Born charges and the vibrations at Γ", "program": "dft", "known_error": "In our tests on six simple semiconductors and halides, the electrons' coupling lay within 20% of the value that follows from measurements in five (listed by Devreese, arXiv:cond-mat/0004497) and was half of it in CuCl (whose measured phonon we took from memory), and holes, edges of d or f bands and compounds of Pb, Bi or Po weren't tested."}, "notes": ["The values leave out spin–orbit coupling.", "The remaining notes are on the crystal's structure and ground state.", "The gap of an oxide of Zn, Cd, In or tetravalent Sn in r²SCAN is often half the real one."], "structure": {"cell": {"a": 5.491, "c": 7.815}, "sites": [["Mg", "4b", 0, 0.5, 0.25], ["Sn", "4c", 0, 0, 0], ["O", "4a", 0, 0, 0.25], ["O", "8h", 0.1615, 0.6615, 0]], "relaxed_in": "r²SCAN", "starting_structure": "a guess, made by putting other elements into another crystal's structure, and relaxing or resizing it with learned potentials"}, "values": {"electron_frohlich_coupling": null, "electron_polaron_binding_meV": null, "electron_polaron_mass_m_e": null, "hole_frohlich_coupling": null, "hole_polaron_binding_meV": null, "hole_polaron_mass_m_e": null, "mean_longitudinal_polar_phonon_meV": null}, "ground_state": {"method": "r²SCAN", "program": "dft", "energy_above_hull_meV_per_atom": 369, "magnetic_order": "none"}, "notes_on_the_results": {"notes": ["A vibration at Γ is imaginary, at 298i cm⁻¹, so the crystal would distort. That vibration's kinetic energy is 95% O. The model can't be solved with that vibration. ε∞, which doesn't depend on the vibrations, is 3.79.", "The remaining notes are on the crystal's structure and ground state.", "Another structure of this formula, one from the Materials Project in space group R-3, lies 360 meV per atom below the crystal."]}, "run_times": {"this_property": ["r²SCAN DFPT Γ-point phonons, permittivity and Born charges with their ground state (10 atoms, 5×5×5 k-mesh, further k-points of its own for the field's response): 17 s on 16 vCPUs (AMD EPYC).", "r²SCAN single point with band energies, 2 runs (10 atoms, 75 k-points): 9 s (bands at 49 k-points) and 10 s (bands at 42 k-points) on 4 vCPUs (AMD EPYC).", "Together these used 5.8 vCPU-minutes."]}}